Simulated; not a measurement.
{"formula": "Co2O3", "space_group": "Pbca", "property": "refractive index and optical absorption", "method": {"name": "r²SCAN+U by independent particles, moved to HSE06's gap, without excitons, local fields, phonons or spin–orbit coupling", "program": "dft"}, "notes": ["The onsets share the error of HSE06's gap. In our tests on eight compounds of Cr, Fe, Co or Ni without moments, HSE06's gap was always wider than the measured one, by 0.5 to 2.3 eV, about as much as it lay above plain r²SCAN's.", "The remaining notes are on the crystal's structure and ground state.", "In a compound of low-spin Fe, Co or Ni without moments, the gap in r²SCAN+U can be too wide as well as too narrow."], "caution": "Some of these results are doubtful; see the notes after them.", "structure": {"cell": {"a": 4.789, "b": 5.056, "c": 13.791}, "sites": [["Co", "8c", 0.0008, 0.1762, 0.0763], ["Co", "8c", 0.0004, 0.2462, 0.8235], ["O", "8c", 0.1425, 0.1139, 0.2027], ["O", "8c", 0.1509, 0.6617, 0.5513], ["O", "8c", 0.1966, 0.5331, 0.8764]], "relaxed_in": "r²SCAN+U (U = 2.3 eV on Co)", "starting_structure": "a guess, made by putting other elements into another crystal's structure, and relaxing or resizing it with learned potentials"}, "values": {"refractive_index_at_long_wavelengths": 2.69, "electronic_permittivity": 7.22, "refractive_index_at_589_nm": 2.86, "refractive_index_at_589_nm_by_polarisation": {"along a": 2.84, "along b": 2.9, "along c": 2.84}, "birefringence_at_long_wavelengths": 0.049, "birefringence_at_589_nm": 0.065, "abbe_number": 13, "onset_of_direct_absorption_at_1_per_μm_eV": 3.66, "onset_above_band_gap_eV": 0.1, "onset_of_direct_absorption_at_10_per_μm_eV": 3.81, "direct_absorption_at_589_nm_per_μm": 0, "efficiency_of_an_ideal_solar_cell_0.5_μm_thick_by_direct_absorption_percent": 0.7}, "ground_state": {"method": "r²SCAN+U", "program": "dft", "energy_above_hull_meV_per_atom": 66, "magnetic_order": "none"}, "notes_on_the_results": {"notes": ["The shift to HSE06's gap, of 1.26 eV, is probably set by d or f levels. It would then be false for the other transitions, and this spectrum far from the real one.", "Every transition is moved up by 1.26 eV, which makes the least direct gap 3.58 eV, as in HSE06. The band gap in HSE06 is 3.56 eV, and without phonons nothing is absorbed between the two.", "The transition across r²SCAN+U's least direct gap, at Γ, is forbidden or nearly so: its Kane energy 2|p|²/m is under 0.01 eV. The first transition at that point whose mean Kane energy is 1 eV or more lies 0.50 eV higher.", "The polarisations' onsets lie close together: their spread, from where one reaches 1 per μm to where all do, is 0.07 eV.", "Up to 11 eV, the mean ε₂, smoothed by 0.1 eV, has a peak of 13 at 4.8 eV.", "If this gap lies between the filled and the empty d levels of Co, HSE06 may overstate it, since in pyrite it sets such levels over 1 eV farther apart than GW does (Zhang and Jiang, 2021, Front. Chem. 9, 747972). The onsets would then be too high, and the index too low.", "The remaining notes are on the crystal's structure and ground state.", "Another structure of this formula, one built by analogy with a form of Fe₂O₃, in space group R-3c, lies 22 meV per atom below the crystal."], "on_the_method": {"known_error": "In our test on pyrite, in which so large a shift was set by d levels, this method put the edge of absorption over 1 eV too high."}}, "run_times": {"this_property": ["HSE06 single point with band energies (40 atoms, 36 k-points, bands at 8 k-points): 77 s on 16 vCPUs (AMD EPYC).", "r²SCAN+U single point with independent-particle optics (40 atoms, 120 k-points, 376 bands, k·p interpolation between the k-points): 72 s on 16 vCPUs (AMD EPYC).", "r²SCAN+U single point with independent-particle optics (40 atoms, 120 k-points, 1 k-point for the optics, 131 empty bands): 66 s on 16 vCPUs (AMD EPYC).", "Together these used 57 vCPU-minutes."]}}